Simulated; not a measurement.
{"formula": "KSn4(PO4)3", "space_group": "R3c", "property": "spin–orbit splittings at the band edges", "method": {"name": "r²SCAN with spin–orbit coupling", "program": "dft", "known_error": "In our tests on 11 semiconductors with no atom heavier than tellurium, r²SCAN's split-off energies were typically 5% under the measured ones (in Carrier and Wei, arXiv:cond-mat/0403409), while its gaps are usually too narrow, and its spin splittings have had only one test against measurement (Sakano et al., arXiv:1205.3005)."}, "notes": ["The bands, and so the gap, were made self-consistent with spin–orbit coupling, with no atom moved.", "Coordinates of k are in the reciprocal axes of the conventional cell.", "The remaining notes are on the crystal's structure and ground state.", "The gap in r²SCAN is typically 20 to 30% too narrow, by our tests."], "values": {"r²SCAN_gap_without_the_coupling_eV": 4.15, "r²SCAN_gap_with_the_coupling_eV": 4.09, "valence_top_at": "Γ", "conduction_bottom_at": "near k = (0.04, 0.04, 0)", "valence_spin_splitting_meV": 0, "valence_spin_splitting_coefficient_α_eV_Å": "under 0.05", "conduction_split_off_energy_eV": 0.054, "conduction_spin_splitting_meV": 22, "conduction_spin_splitting_coefficient_α_eV_Å": 0.22}, "structure": {"cell": {"a": 9.829, "c": 24.57}, "sites": [["K", "6a", 0, 0, -0.0007], ["Sn", "6a", 0, 0, 0.1492], ["Sn", "18b", 0.1593, 0.409, 0.453], ["P", "18b", 0.005, 0.4703, 0.2494], ["O", "18b", 0.0114, 0.4681, 0.6932], ["O", "18b", 0.0381, 0.2504, 0.9137], ["O", "18b", 0.1119, 0.3712, 0.1266], ["O", "18b", 0.1673, 0.4907, 0.2634]], "relaxed_in": "r²SCAN", "starting_structure": "a measured one from the Crystallography Open Database"}, "ground_state": {"method": "r²SCAN", "program": "dft", "energy_above_hull_meV_per_atom": 0, "magnetic_order": "none"}, "notes_on_the_results": {"notes": ["Without the coupling, the conduction edge at Γ has three levels within 18 meV. With it, the second pair of levels there lies 47 meV higher than the first, and the third 64 meV higher. That fits one threefold level which the crystal field has split, with a split-off energy of 54 meV, though the levels' orbitals weren't examined.", "Without the coupling, the valence edge isn't a threefold level that lies clear of the other bands, so it gets no split-off energy.", "Spins at the valence edge: the band's two branches lie within 1 meV of each other. Near Γ they have no splitting that is linear in k, or one with a coefficient under 0.05 eV Å.", "Spins at the conduction edge: the band's two branches lie 22 meV apart. The edge lies 0.053 Å⁻¹ from Γ, where time reversal makes them meet, and 5.0 meV lower than the band there. Near Γ they part by 2αk, with a linear coefficient α of 0.22 eV Å across [0 0 1] and next to nothing along it. The spins circle round the point at right angles to k, in Rashba's pattern. Their component along any one axis makes up at most 50% of their squared length, with each direction of k weighted by its splitting squared. Rashba's pattern makes up 100% of the spins' squared length, with the same weights."]}, "run_times": {"this_property": ["r²SCAN+SOC single point with band energies (40 atoms, 16 k-points, with a search for the band edges over many further k-points): 2.5 min on 16 vCPUs (AMD EPYC)."]}}